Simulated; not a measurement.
{"formula": "CrIrPt2", "space_group": "P4mm", "property": "relaxed structure and formation energy", "method": {"name": "r²SCAN", "program": "our DFT code", "known_error": "On magnetic metals in our tests, it missed measured formation enthalpies by 0.08 eV per atom and volumes by 2% on average. Its competing phases and elements may have used any of our builds. Put on one zero, their energies agreed within 0.13 meV per atom in nine of ten, but about one magnetic run in fifty ended in another state."}, "notes": ["A learned potential took the relaxation's first steps, and DFT finished it. No distortion of lower symmetry was looked for, except any that an order of spins or orbitals brings, so the crystal may be unstable against one.", "The values with spin–orbit coupling rest on a further run, with no atom moved and the spins started along c. All the others leave it out. In our tests on six compounds, our DFT code and VASP differed by 0.01 eV per atom on average in the coupling's effect on the formation energy.", "The hull is built from a list of measured and predicted phases of these elements, in the same method. Most of those were relaxed by a learned potential and then loosely by DFT, which in a few left the potential's cell as it was.", "In our tests the cohesive energies of 22 transition metals missed by 0.4 eV per atom on average, and a compound carries its elements' errors in proportion.", "The states at the Fermi level are averaged over about 0.1 eV.", "A label such as Pt1 counts that element's sites, in the structure's order.", "The formation energy is relative to antiferromagnetic bcc Cr, fcc Ir and fcc Pt.", "Our list of phases has no other structure of this formula, so none was compared.", "r²SCAN puts the magnetic metals Cr, Fe and Co too low in energy beside many of their compounds, so one that has been made can seem unstable, most of all where that element is among its competing phases. In our tests, the formation energies of CoSb, Co₂P, Zr₂Co, HfCo₂, FeGe, FeSi and Cr₃Si lay about 0.1 to 0.2 eV per atom above measured ones, but those of Pt's alloys with Cr or Fe (CrPt₃, FePt, FePt₃ and Fe₃Pt) lay about as far below.", "r²SCAN can give a metal moments that are too large, or that the real one lacks, and can choose the wrong order."], "structure": {"cell": {"a": 2.719, "c": 7.795}, "sites": [["Cr", "1a", 0, 0, 0], ["Ir", "1b", 0.5, 0.5, 0.2304], ["Pt", "1a", 0, 0, 0.4893], ["Pt", "1b", 0.5, 0.5, 0.7611]], "relaxed_in": "r²SCAN", "before_relaxation": {"source": "a calculated one from the Alexandria database", "space_group": "P4mm", "cell": {"a": 2.724, "c": 7.759}, "sites": [["Cr", "1a", 0, 0, 0], ["Ir", "1b", 0.5, 0.5, 0.2132], ["Pt", "1a", 0, 0, 0.4847], ["Pt", "1b", 0.5, 0.5, 0.7606]]}}, "values": {"formation_energy_eV_per_atom": -0.235, "energy_above_hull_meV_per_atom": 77, "cohesive_energy_eV_per_atom": 5.73, "band_gap_eV": 0.0, "states_at_fermi_level_per_eV_per_atom": 0.76, "unenhanced_sommerfeld_coefficient_mJ_per_K2_per_mol_of_atoms": 1.79, "density_g_per_cm3": 18.28, "volume_Å3_per_atom": 14.4, "magnetic_order": "antiferromagnetic", "kind_of_order_is_decided_in_this_method": true, "net_moment_μB_per_formula_unit": 0.0, "formation_energy_with_spin_orbit_eV_per_atom": -0.223, "band_gap_with_spin_orbit_eV": 0.0, "states_at_fermi_level_with_spin_orbit_per_eV_per_atom": 0.79, "dimensions_of_bonding": 3, "is_polar": true, "nearest_neighbours_Å": {"Cr–Ir": 2.63, "Cr–Pt": 2.68, "Pt–Pt": 2.72}, "neighbours": {"Cr": "4 Ir at 2.63 Å, 4 Pt at 2.68 Å and 4 Cr at 2.72 Å [cuboctahedron]", "Ir": "4 Cr at 2.63 Å, 4 Ir at 2.72 Å and 4 Pt at 2.79 Å [cuboctahedron]", "Pt1": "8 Pt (4 at 2.72 and 4 at 2.86 Å) and 4 Ir at 2.79 Å [cuboctahedron]", "Pt2": "4 Cr at 2.68 Å and 8 Pt (4 at 2.72 and 4 at 2.86 Å) [cuboctahedron]"}, "lowest_mixture_of_other_formulas": [{"formula": "CrPt2", "space_group": "I4/mmm", "share_of_atoms": 0.429, "formation_energy_eV_per_atom": -0.413, "structure_is_from": "our own calculations"}, {"formula": "CrIr7", "space_group": "Fm-3m", "share_of_atoms": 0.286, "formation_energy_eV_per_atom": -0.14, "structure_is_from": "Alexandria"}, {"formula": "CrPt3", "space_group": "Pm-3m", "share_of_atoms": 0.286, "formation_energy_eV_per_atom": -0.334, "structure_is_from": "the Materials Project"}], "energy_above_that_mixture_meV_per_atom": 77}, "run_times": {"relaxation_and_ground_state": ["The learned potential PET-OMat, first guess at the structure, which DFT may not use (4 atoms): 6 s on 4 vCPUs (AMD EPYC).", "Our DFT code, r²SCAN single point, 15 runs: from 6 s (4 atoms, 144 k-points, spin-polarised) to 1.9 min (16 atoms, 200 k-points, spin-polarised, light settings) on 4 vCPUs (Intel Xeon), summing to 7.4 min.", "Our DFT code, r²SCAN single point, 3 runs (16 atoms, spin-polarised, light settings): from 10 s (150 k-points) to 38 s (192 k-points) on 16 vCPUs, summing to 66 s.", "Our DFT code, r²SCAN relaxation (4 atoms, 726 k-points, spin-polarised, 6 steps): 36 s on 4 vCPUs (Intel Xeon).", "Our DFT code, r²SCAN relaxation, 3 runs (spin-polarised): from 11 s (8 atoms, 400 k-points, 6 steps) to 38 s (4 atoms, 3,468 k-points, 6 steps) on 16 vCPUs, summing to 67 s.", "Our DFT code, r²SCAN single point (4 atoms, 588 k-points, spin-polarised, light settings): 24 s on 4 vCPUs (Intel Xeon).", "Our DFT code, r²SCAN single point with band energies (8 atoms, 800 k-points, bands at 172 k-points, spin-polarised): 51 s on 16 vCPUs (Intel Xeon).", "Our DFT code, r²SCAN single point with density of states (8 atoms, 243 k-points, 1,944-point k-mesh for the density of states, spin-polarised): 10 s on 16 vCPUs (AMD EPYC).", "Our DFT code, r²SCAN+SOC single point with density of states (8 atoms, 243 k-points, 1,944-point k-mesh for the density of states): 16 s on 16 vCPUs (AMD EPYC).", "Together these used 90 vCPU-minutes."]}}